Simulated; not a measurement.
{"formula": "MnInF3", "space_group": "Ama2", "property": "refractive index and optical absorption", "method": {"name": "r²SCAN+U by independent particles, moved to HSE06's gap, without excitons, local fields, phonons or spin–orbit coupling", "program": "dft", "known_error": "We have no test on magnets, and in our tests on 54 other crystals with direct gaps over 1.2 eV, it missed the refractive index measured below the gap by 3% on average."}, "notes": ["In a magnet one shift for all transitions is crude, and those within an ion's own shell, which colour many such crystals, are missing. Its magnetic order, with its orbitals, has less symmetry than the given structure, and so adds to any difference between polarisations. Domains, or warmth, would average that part out.", "Spin–orbit coupling, which is left out, may change the gap and this spectrum.", "The onsets share the error of HSE06's gap. We have no test on such magnets, and in our tests on 44 magnetic insulators of 3d metals HSE06 missed the measured gap by 0.7 eV on average.", "The remaining notes are on the crystal's structure and ground state.", "In our tests on five chlorides and bromides, the gap in r²SCAN with a U was up to 1.5 eV too narrow. We have tested no fluoride, whose gap may be several eV too narrow.", "r²SCAN+U can choose the wrong magnetic order, or give one to a crystal that really has none."], "caution": "The crystal's structure or ground state is in some doubt; see the notes after the results.", "structure": {"cell": {"a": 4.039, "b": 13.65, "c": 6.732}, "sites": [["Mn", "4b", 0.25, 0.0995, 0], ["In", "4b", 0.25, 0.3737, 0.0018], ["F", "4b", 0.25, 0.1149, 0.2984], ["F", "4b", 0.25, 0.2266, 0.8555], ["F", "4b", 0.25, 0.4398, 0.4938]], "relaxed_in": "r²SCAN+U (U = 1.7 eV on Mn)", "starting_structure": "a calculated one from the Alexandria database"}, "values": {"refractive_index_at_long_wavelengths": 1.82, "electronic_permittivity": 3.32, "refractive_index_at_589_nm": 1.92, "refractive_index_at_589_nm_by_polarisation": {"along a": 1.98, "along b": 1.95, "along c": 1.82}, "birefringence_at_long_wavelengths": 0.11, "birefringence_at_589_nm": 0.165, "abbe_number": 11, "onset_of_direct_absorption_at_1_per_μm_eV": 3.59, "onset_above_band_gap_eV": 0.56, "onset_of_direct_absorption_at_10_per_μm_eV": 3.75, "direct_absorption_at_589_nm_per_μm": 0, "efficiency_of_an_ideal_solar_cell_0.5_μm_thick_by_direct_absorption_percent": 0.9}, "ground_state": {"method": "r²SCAN+U", "program": "dft", "energy_above_hull_meV_per_atom": 126, "magnetic_order": "antiferromagnetic"}, "notes_on_the_results": {"notes": ["Every transition is moved up by 0.55 eV, which makes the least direct gap 3.33 eV, as in HSE06. The band gap in HSE06 is 3.04 eV, and without phonons nothing is absorbed between the two.", "The transition across r²SCAN+U's least direct gap is weak: its Kane energy 2|p|²/m is 0.01 eV, as a mean over polarisations (0.01 along a, 0.02 along b and 0.00 along c). The first transition at that point whose mean Kane energy is 1 eV or more lies 0.77 eV higher.", "Some polarisation reaches 1 per μm at 3.57 eV, and at 3.79 eV all of them do, a spread of 0.22 eV. By axis, it is first reached at 3.68 eV along a, 3.57 eV along b and 3.79 eV along c.", "Up to 10 eV, the mean ε₂, smoothed by 0.1 eV, has peaks of 5.3 at 4.1 eV and 4.9 at 4.6 eV.", "Sunlight (AM1.5G) offers 1.7 mA/cm² above the band gap of 3.04 eV, of which a film 500 nm thick on a mirror, with no reflection at its front, absorbs 0.3 by direct transitions. With only the radiative loss of a perfect absorber with that gap, a film's efficiency would be 0.9%.", "The remaining notes are on the crystal's structure and ground state.", "Another structure of this formula, one from the Materials Project in space group R3m, lies 72 meV per atom below the crystal."]}, "run_times": {"this_property": ["HSE06 single point with band energies (20 atoms, 18 k-points, bands at 7 k-points, spin-polarised): 67 s on 16 vCPUs (AMD EPYC).", "r²SCAN+U single point with independent-particle optics (20 atoms, 120 k-points, 60-point k-mesh for the optics, 191 bands, k·p interpolation between the k-points, spin-polarised): 89 s on 16 vCPUs (AMD EPYC).", "r²SCAN+U single point with independent-particle optics (20 atoms, 120 k-points, 1 k-point for the optics, 56 empty bands, spin-polarised): 70 s on 16 vCPUs (Intel Xeon).", "Together these used 60 vCPU-minutes."]}}